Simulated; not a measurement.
{"formula": "HgIn2S4", "space_group": "Fd-3m", "property": "relaxed structure and ground state", "method": {"name": "rev-vdW-DF2", "program": "VASP 6.6.1", "in_general": "The crystal is relaxed with density functional theory in VASP, a plane-wave PAW code, using rev-vdW-DF2, a nonlocal van der Waals functional, with spin. DFT starts from a learned potential's guess (PET-MAD or PET-OMat) where that lies near the starting structure, and from the starting structure too where the guess goes far. A few collinear magnetic orders are tried wherever a moment survives, and the relaxation keeps the starting symmetry unless such an order lowers it. All this is at 0 K, for perfectly ordered crystals, without zero-point energy, spin–orbit coupling or a Hubbard U. VASP gives the energies, forces and stresses, and our own optimiser moves the atoms and the cell, with the stress corrected for the finite cutoff."}, "values": {"volume_Å3_per_atom": 23.61, "density_g_per_cm3": 5.61, "formation_energy_eV_per_atom": -0.503, "band_gap_eV": 0.31, "least_direct_gap_eV": 0.55, "magnetic_order": "none"}, "structure": {"origin_choice": 2, "cell": {"a": 10.976}, "sites": [["Hg", "8a", 0.125, 0.125, 0.125], ["In", "16d", 0.5, 0.5, 0.5], ["S", "32e", 0.2601, 0.2601, 0.2601]], "relaxed_in": "rev-vdW-DF2", "starting_structure": "a measured one from the Crystallography Open Database", "before_relaxation": {"space_group": "Fd-3m", "origin_choice": 2, "cell": {"a": 10.812}, "sites": [["Hg", "8a", 0.125, 0.125, 0.125], ["In", "16d", 0.5, 0.5, 0.5], ["S", "32e", 0.263, 0.263, 0.263]]}}, "measured": ["Measured at an unlisted temperature: a = 10.812 Å (Hahn and Klingler, Zeitschrift für anorganische und allgemeine Chemie, 1950; COD 9012324). The relaxed volume is 4.6% larger. In the measured cell, the relaxed fractional coordinates put every atom within 0.06 Å of its measured place."], "notes_on_the_results": {"notes": ["Relaxed HgIn₂S₄: space group Fd-3m, 14 atoms in the primitive cell, 23.61 Å³ per atom, 5.61 g/cm³", "Neighbours: Hg has 4 S at 2.57 Å [HgS₄ tetrahedron]. In has 6 S at 2.64 Å [InS₆ octahedron, angles 85 to 95°]. S has 1 Hg at 2.57 Å and 3 In at 2.64 Å. The shortest In–In distance is 3.88 Å.", "Formation energy: −0.503 eV per atom, from β-Hg (space group I4/mmm; rev-vdW-DF2 puts this form 18 meV per atom lower than α-Hg), tetragonal In (space group I4/mmm) and orthorhombic S₈ (space group Fddd).", "Magnetism: no moments survive from a start with parallel spins.", "Band gap (rev-vdW-DF2): 0.31 eV, indirect, from a point near k = (0.56, 0.56, 0) to Γ. The least direct gap is 0.55 eV, at Γ. Here k is in the reciprocal axes of the conventional cell."]}, "run_times": {"this_calculation": ["VASP, rev-vdW-DF2 single point, 2 runs (14 atoms): 38 s (16 k-points, spin-polarised, light settings) and 2.2 min (4×4×4 k-mesh) on 16 vCPUs (AMD EPYC).", "The learned potential PET-OMat, finite-difference Hessian to precondition DFT's relaxation (14 atoms): 10 s on 4 vCPUs (AMD EPYC).", "VASP, rev-vdW-DF2 relaxation (14 atoms, 3×3×3 k-mesh, 3 steps): 2.1 min on 16 vCPUs (AMD EPYC).", "VASP, rev-vdW-DF2 single point with band energies (14 atoms, 4×4×4 k-mesh, bands at 42 k-points): 4.8 min on 16 vCPUs (AMD EPYC).", "Together these used 2.6 vCPU-hours."]}}